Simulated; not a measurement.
{"formula": "Li3CrO4Cl", "space_group": "P4/nmm", "property": "refractive index and optical absorption", "method": {"name": "r²SCAN by independent particles, moved to HSE06's gap, without excitons, local fields, phonons or spin–orbit coupling", "program": "dft", "known_error": "In our tests on 54 crystals with direct gaps over 1.2 eV, it missed the refractive index measured below the gap by 3% on average, while Abbe numbers were about a quarter too high, and absorption near the edge was often only half the measured."}, "notes": ["The chromate ion also absorbs light below this gap, by an excitation within the ion, so the gap is no edge of absorption. The onsets and the Abbe number are then too high, and the index too low.", "The onsets share the error of HSE06's gap. We have no test on chromates, and in our tests on 35 oxides of other early transition metals with wide gaps, HSE06 lay 1.0 eV above the measured edge of absorption on average.", "The remaining notes are on the crystal's structure and ground state.", "In a chromate or an alkali metal's vanadate, the gap in r²SCAN can be too wide, as four were by 15 to 23% in our tests."], "structure": {"origin_choice": 2, "cell": {"a": 6.71, "c": 4.783}, "sites": [["Li", "2c", 0.25, 0.25, 0.3452], ["Li", "4d", 0, 0, 0], ["Cr", "2b", 0.75, 0.25, 0.5], ["Cl", "2c", 0.25, 0.25, 0.8252], ["O", "8i", 0.25, 0.5548, 0.2924]], "relaxed_in": "r²SCAN", "starting_structure": "a calculated one from the Materials Project"}, "values": {"refractive_index_at_long_wavelengths": 1.96, "electronic_permittivity": 3.85, "refractive_index_at_589_nm": 2.03, "refractive_index_at_589_nm_by_polarisation": {"across c": 2.01, "along c": 2.07}, "birefringence_at_long_wavelengths": 0.056, "birefringence_at_589_nm": 0.06, "abbe_number": 19, "onset_of_direct_absorption_at_1_per_μm_eV": 4.23, "onset_above_band_gap_eV": 0.25, "onset_of_direct_absorption_at_10_per_μm_eV": 4.38, "direct_absorption_at_589_nm_per_μm": 0, "efficiency_of_an_ideal_solar_cell_0.5_μm_thick_by_direct_absorption_percent": 0.0}, "ground_state": {"method": "r²SCAN", "program": "dft", "energy_above_hull_meV_per_atom": 15, "magnetic_order": "none"}, "notes_on_the_results": {"notes": ["Every transition is moved up by 1.14 eV, which makes the least direct gap 3.98 eV, as in HSE06. That is also its band gap.", "The transition across r²SCAN's least direct gap, at Γ, is forbidden or nearly so: its Kane energy 2|p|²/m is under 0.01 eV. The first transition at that point whose mean Kane energy is 1 eV or more lies 1.83 eV higher.", "Up to 11 eV, the mean ε₂, smoothed by 0.1 eV, has peaks of 6.4 at 4.7 eV, 5.7 at 6.9 eV, 3.8 at 8.1 eV and 2.4 at 10.2 eV."]}, "run_times": {"this_property": ["HSE06 single point with band energies (18 atoms, 54 k-points, bands at 5 k-points): 9 s on 16 vCPUs (AMD EPYC).", "r²SCAN single point with independent-particle optics (18 atoms, 72 k-points, 36-point k-mesh for the optics, 114 bands, k·p interpolation between the k-points): 53 s on 4 vCPUs (Intel Xeon).", "r²SCAN single point with independent-particle optics (18 atoms, 72 k-points, 1 k-point for the optics, 38 empty bands): 11 s on 4 vCPUs (Intel Xeon).", "Together these used 6.7 vCPU-minutes."]}}